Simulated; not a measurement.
{"formula": "Y2Pt4AgGe3", "space_group": "P-4m2", "property": "relaxed structure and formation energy", "method": {"name": "r²SCAN", "program": "our DFT code", "known_error": "On alloys and other crystals with few anions or none in our tests, it missed measured formation enthalpies by 0.05 eV per atom and volumes by 1.5% on average. Its competing phases and elements may have used any of our builds. Put on one zero, their energies agreed within 0.13 meV per atom in nine of ten, but about one magnetic run in fifty ended in another state."}, "notes": ["A learned potential took the relaxation's first steps, and DFT finished it. No distortion of lower symmetry was looked for, except any that an order of spins or orbitals brings, so the crystal may be unstable against one.", "The values with spin–orbit coupling rest on a further run, with no atom moved. All the others leave it out. In our tests on six compounds, our DFT code and VASP differed by 0.01 eV per atom on average in the coupling's effect on the formation energy.", "The hull is built from a list of measured and predicted phases of these elements, in the same method. Most of those were relaxed by a learned potential and then loosely by DFT, which in a few left the potential's cell as it was.", "In our tests the cohesive energies of 22 transition metals missed by 0.4 eV per atom on average, and a compound carries its elements' errors in proportion.", "The states at the Fermi level are averaged over about 0.1 eV.", "A label such as Pt1 counts that element's sites, in the structure's order.", "The formation energy is relative to hcp Y (ferromagnetic in r²SCAN, unlike the real metal; the moments lower that metal by about 40 meV per Y atom), fcc Pt, fcc Ag and diamond Ge.", "Our list of phases has no other structure of this formula, so none was compared."], "structure": {"cell": {"a": 4.063, "c": 11.274}, "sites": [["Y", "2g", 0, 0.5, 0.2498], ["Pt", "1a", 0, 0, 0], ["Pt", "1b", 0.5, 0.5, 0], ["Pt", "2g", 0, 0.5, 0.6578], ["Ag", "1c", 0.5, 0.5, 0.5], ["Ge", "1d", 0, 0, 0.5], ["Ge", "2g", 0, 0.5, 0.8683]], "relaxed_in": "r²SCAN", "before_relaxation": {"source": "a calculated one from the Alexandria database", "space_group": "P-4m2", "cell": {"a": 4.079, "c": 11.449}, "sites": [["Y", "2g", 0, 0.5, 0.2489], ["Pt", "1a", 0, 0, 0], ["Pt", "1b", 0.5, 0.5, 0], ["Pt", "2g", 0, 0.5, 0.6587], ["Ag", "1c", 0.5, 0.5, 0.5], ["Ge", "1d", 0, 0, 0.5], ["Ge", "2g", 0, 0.5, 0.8682]]}}, "values": {"formation_energy_eV_per_atom": -0.827, "energy_above_hull_meV_per_atom": 88, "cohesive_energy_eV_per_atom": 5.37, "band_gap_eV": 0.0, "states_at_fermi_level_per_eV_per_atom": 0.71, "unenhanced_sommerfeld_coefficient_mJ_per_K2_per_mol_of_atoms": 1.66, "density_g_per_cm3": 11.46, "volume_Å3_per_atom": 18.61, "magnetic_order": "none", "formation_energy_with_spin_orbit_eV_per_atom": -0.809, "band_gap_with_spin_orbit_eV": 0.0, "states_at_fermi_level_with_spin_orbit_per_eV_per_atom": 0.65, "dimensions_of_bonding": 3, "is_polar": false, "nearest_neighbours_Å": {"Pt–Ge": 2.37, "Pt–Ag": 2.7, "Y–Pt": 3.06}, "neighbours": {"Y": "8 Pt (4 at 3.06 and 4 at 3.47 Å), 6 Ge (4 at 3.17 and 2 at 3.48 Å) and 2 Ag at 3.48 Å", "Pt1 and Pt2": "4 Ge at 2.52 Å, 4 Pt at 2.87 Å and 4 Y at 3.47 Å", "Pt3": "3 Ge (1 at 2.37 and 2 at 2.70 Å), 2 Ag at 2.70 Å and 4 Y at 3.06 Å", "Ag": "4 Pt at 2.70 Å, 4 Ge at 2.87 Å and 4 Y at 3.48 Å [distorted cuboctahedron]", "Ge1": "4 Pt at 2.70 Å, 4 Ag at 2.87 Å and 4 Y at 3.48 Å [distorted cuboctahedron]", "Ge2": "5 Pt (1 at 2.37 and 4 at 2.52 Å) and 4 Y at 3.17 Å"}, "lowest_mixture_of_other_formulas": [{"formula": "YPt2Ge2", "space_group": "P2_1/c", "share_of_atoms": 0.5, "formation_energy_eV_per_atom": -0.951, "structure_is_by_analogy": true}, {"formula": "YPt2Ge", "space_group": "Pnma", "share_of_atoms": 0.4, "formation_energy_eV_per_atom": -1.101, "structure_is_by_analogy": true}, {"formula": "Ag", "share_of_atoms": 0.1}], "energy_above_that_mixture_meV_per_atom": 88}, "notes_on_the_results": {"notes": ["No lower state came from starting with parallel or opposed spins. The first, coarse run had moments, which died in the relaxation."]}, "run_times": {"relaxation_and_ground_state": ["The learned potential PET-MAD, first guess at the structure, which DFT may not use (10 atoms): 14 s on 4 vCPUs (AMD EPYC).", "Our DFT code, r²SCAN single point, 9 runs (10 atoms): from 10 s (50 k-points, spin-polarised) to 19 s (432 k-points) on 4 vCPUs (AMD EPYC), summing to 2.2 min.", "Our DFT code, r²SCAN single point, 3 runs (20 atoms, spin-polarised, light settings): from 46 s (128 k-points) to 57 s (98 k-points) on 16 vCPUs (Intel Xeon), summing to 2.6 min.", "Our DFT code, r²SCAN relaxation, 3 runs (10 atoms): from 31 s (432 k-points, 6 steps) to 47 s (196 k-points, spin-polarised, 9 steps) on 16 vCPUs (Intel Xeon), summing to 2.0 min.", "Our DFT code, r²SCAN single point with band energies (10 atoms, 256 k-points, bands at 115 k-points): 8 s on 16 vCPUs (AMD EPYC).", "Our DFT code, r²SCAN single point with density of states (10 atoms, 147 k-points, 1,176-point k-mesh for the density of states): 27 s on 4 vCPUs (AMD EPYC).", "Our DFT code, r²SCAN+SOC single point with density of states (10 atoms, 147 k-points, 1,176-point k-mesh for the density of states): 53 s on 16 vCPUs (Intel Xeon).", "Together these used 1.7 vCPU-hours."]}}